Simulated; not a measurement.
{"formula": "Ba3Sn2", "space_group": "P4_32_12", "property": "relaxed structure and formation energy", "method": {"name": "r²SCAN", "program": "dft", "known_error": "On alloys and other crystals with few anions or none in our tests, it missed measured formation enthalpies by 0.05 eV per atom and volumes by 1.5% on average. Its competing phases and elements may have used one too. Put on one zero, their energies agreed within 0.13 meV per atom in nine of ten, but about one magnetic run in fifty ended in another state."}, "notes": ["A learned potential took the relaxation's first steps, and DFT finished it. No distortion of lower symmetry was looked for, except any that an order of spins or orbitals brings, so the crystal may be unstable against one.", "The values with spin–orbit coupling rest on a further run, with no atom moved. All the others leave it out.", "The hull is built from a list of measured and predicted phases of these elements, in the same method. Most of those were relaxed by a learned potential and then loosely by DFT, which in a few left the potential's cell as it was.", "A label such as Ba1 counts that element's sites, in the structure's order.", "The formation energy is relative to bcc Ba and grey Sn.", "Our list of phases has no other structure of this formula, so none was compared."], "caution": "Some of these results are doubtful; see the notes after them.", "structure": {"cell": {"a": 6.68, "c": 18.021}, "sites": [["Ba", "4a", 0.1765, 0.1765, 0], ["Ba", "8b", 0.0834, 0.3411, 0.386], ["Sn", "8b", 0.0851, 0.1723, 0.7974]], "relaxed_in": "r²SCAN", "before_relaxation": {"source": "a calculated one from the Materials Project", "space_group": "P4_32_12", "cell": {"a": 6.706, "c": 18.058}, "sites": [["Ba", "4a", 0.1746, 0.1746, 0], ["Ba", "8b", 0.084, 0.3426, 0.386], ["Sn", "8b", 0.0856, 0.1706, 0.7975]]}}, "values": {"formation_energy_eV_per_atom": -0.803, "energy_above_hull_meV_per_atom": 0, "cohesive_energy_eV_per_atom": 3.33, "band_gap_eV": 0.64, "gap_is_direct": false, "least_direct_gap_eV": 0.78, "density_g_per_cm3": 5.36, "volume_Å3_per_atom": 40.21, "magnetic_order": "none", "formation_energy_with_spin_orbit_eV_per_atom": -0.805, "band_gap_with_spin_orbit_eV": 0.61, "least_direct_gap_with_spin_orbit_eV": 0.73, "dimensions_of_bonding": 3, "is_polar": false, "nearest_neighbours_Å": {"Sn–Sn": 2.97, "Ba–Sn": 3.54, "Ba–Ba": 3.66}, "neighbours": {"Ba1": "6 Ba (2 at 3.66, 2 at 4.20 and 2 at 4.38 Å) and 6 Sn (2 at 3.70, 2 at 3.77 and 2 at 3.82 Å)", "Ba2": "6 Sn at 3.54 to 3.95 Å and 5 Ba at 3.66 to 4.38 Å", "Sn": "1 Sn at 2.97 Å and 9 Ba at 3.54 to 3.95 Å"}, "lowest_mixture_of_other_formulas": [{"formula": "Ba2Sn", "space_group": "Pnma", "share_of_atoms": 0.6, "formation_energy_eV_per_atom": -0.769, "structure_is_from": "the Materials Project"}, {"formula": "BaSn", "space_group": "Cmcm", "share_of_atoms": 0.4, "formation_energy_eV_per_atom": -0.846, "structure_is_from": "the Materials Project"}], "energy_above_that_mixture_meV_per_atom": -3}, "notes_on_the_results": {"notes": ["With a gap as narrow as this crystal's, r²SCAN can put the wrong valley lowest, as it does in Ge.", "The relaxed crystal is itself among the listed phases, one from the Materials Project, and the Materials Project or the COD lists a sample in its space group.", "No moments survive from a start with parallel spins.", "The band gap is indirect, from a point near k = (0.35, 0.35, 0) to a point near k = (0.17, 0, 0). The least direct gap lies at a point near k = (0.21, 0.04, 0). Here k is in the reciprocal axes of the conventional cell.", "At its size, the gap in r²SCAN is typically 20 to 40% too narrow, by our tests, and can be under half the real one."]}, "run_times": {"relaxation_and_ground_state": ["r²SCAN single point, 2 runs (20 atoms, 16 k-points): 16 s and 50 s (spin-polarised) on 4 vCPUs.", "r²SCAN relaxation, 2 runs (20 atoms): 40 s (50 k-points, 2 steps) and 53 s (32 k-points, 5 steps) on 4 vCPUs (Intel Xeon 6975P-C).", "r²SCAN single point with band energies, 2 runs (20 atoms, 32 k-points): 34 s (bands at 21 k-points) and 76 s (bands at 26 k-points) on 4 vCPUs (AMD EPYC).", "r²SCAN single point with band energies (20 atoms, 32 k-points, bands at 31 k-points): 25 s on 16 vCPUs (AMD EPYC).", "r²SCAN+SOC single point with band energies (20 atoms, 16 k-points, bands at 13 k-points): 44 s on 16 vCPUs (AMD EPYC).", "Together these used 36 vCPU-minutes."]}}